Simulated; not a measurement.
{"formula": "Hf2AsN", "space_group": "R3m", "property": "orbital make-up of the electronic states", "method": {"name": "r²SCAN, with Löwdin's projections of the states", "program": "our DFT code", "known_error": "In our tests on 61 crystals, our DFT code and VASP agreed within 0.05 eV on a centre and 1 point on a share nine times in ten, but another choice of orbitals often changes a share by 10 to 60% of itself, and typically moves a centre by 0.1 eV, or by 0.3 for an early metal's d and 0.7 for a metal's p."}, "notes": ["Our DFT code projects the states on free atoms' orbitals, made orthogonal by Löwdin's method, and our own script averages over energy, so counts and shares are approximate.", "A shell's centre is the mean energy of the middle 80% of its filled states, over all its element's atoms, and its marks are the means around their 10% and 90% points. Its count includes its share of the bonds, so a formally empty shell has one too.", "What a shell has below the lowest energy that is counted, as in the 2s bands of N, O and F, is left out, so its count can be short.", "Energies are from the Fermi level, and states are counted down to −12 eV, or −17 for As 4s. A shell may have gaps between its marks, so its centre is a mean and needn't be a level. Weight in a distant band can pull a mark far out, and the centre too.", "Densities of states are of both spins, and are converged to about 5%, except beside narrow peaks and in dips. Those at the Fermi level are averaged over about 0.1 eV, so beside a steep edge they take in its tail.", "The rest of the states lies in shells that aren't named, such as most elements' outer s, or in no orbital, as between the atoms. Most metals' empty p shells aren't projected on, so their neighbours' counts and shares take in part of that weight.", "These states are calculated without spin–orbit coupling, which would split Hf 5d."], "structure": {"cell": {"a": 3.401, "c": 18.299}, "sites": [["Hf", "3a", 0, 0, 0], ["Hf", "3a", 0, 0, 0.2016], ["As", "3a", 0, 0, 0.435], ["N", "3a", 0, 0, 0.6077]], "relaxed_in": "r²SCAN", "starting_structure": "a calculated one from the Alexandria database"}, "values": {"filled_shells": {"Hf 5d": {"electrons_per_atom": 2.7, "centre_eV": -3.7, "lower_mark_eV": -7.4, "upper_mark_eV": -1.0}, "As 4s": {"electrons_per_atom": 1.5, "centre_eV": -11.98, "lower_mark_eV": -13.1, "upper_mark_eV": -9.1}, "As 4p": {"electrons_per_atom": 3.7, "centre_eV": -3.78, "lower_mark_eV": -6.2, "upper_mark_eV": -1.5}, "N 2p": {"electrons_per_atom": 4.1, "centre_eV": -5.82, "lower_mark_eV": -7.2, "upper_mark_eV": -3.9}}, "states_at_the_fermi_level_per_eV_per_atom": 0.068, "mean_states_per_eV_per_atom_in_ranges_from_the_fermi_level": {"−1.5 to 0 eV": 0.28, "−0.3 to 0 eV": 0.033, "0 to 0.3 eV": 0.15, "0 to 1.5 eV": 0.44}, "shares_at_the_fermi_level_percent": {"Hf 5d": 79, "N 2p": 8, "As 4p": 5, "As 4s": 1, "the rest": 7}, "states_at_the_fermi_level_per_eV_per_atom_of_its_element": {"Hf 5d": 0.11, "As 4s": 0.002, "As 4p": 0.015, "N 2p": 0.023}}, "ground_state": {"method": "r²SCAN", "program": "our DFT code", "energy_above_hull_meV_per_atom": 114, "magnetic_order": "none"}, "notes_on_the_results": {"notes": ["Within 1.5 eV of the Fermi level the density of states, per eV and atom and averaged over about 0.1 eV, is highest (0.72) at +1.10 eV. It stays above half of that from +0.48 to +1.48 eV. Within 1.5 eV of the Fermi level it is lowest (0.029) at −0.20 eV."]}, "run_times": {"this_property": ["Our DFT code, r²SCAN single point with density of states (4 atoms, 12×12×12 k-mesh, 23×23×23 k-mesh for the density of states): 29 s on 16 vCPUs (AMD EPYC)."]}}